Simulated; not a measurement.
{"material": "amorphous SiO₂/largely crystalline HfO₂ with an oxide layer of 75% La and 25% Zr", "family": "dipole layers between amorphous silica and largely crystalline hafnia", "design": {"dopant": "La", "codopant": "Zr", "share": 25}, "added_cations_1e14_per_cm2": {"La": 5.44, "Zr": 1.81}, "method": "Learned potentials made this structure. NEP89 quenched the two films, and PET-MAD relaxed them, and then, with every mass set to 25 u, melted the middle of the stack at 5000 K, held it at 3200 K for 4.5 ps, cooled it to 1400 K in 9 ps and then to 100 K, and relaxed it. r²SCAN at 500 eV (PAW, Γ point, dipole correction) then relaxed it for up to 12 steps, towards 0.12 eV/Å. Atoms tagged 0 stayed where the potentials put them, and those tagged 2 moved as one body. The undoped stacks' and crystalline oxides' values were calculated beforehand in the DFT code, with the same PAW files. A threshold shift is the vacuum step of a blank, which is the same stack with a layer of HfO₂, less this stack's.", "check_against_measurements": "This method missed its check: for six elements, differences between mean shifts were 0.32 V off, where 0.25 was allowed and predicting no change gives 0.44. That supports a large change's direction, and not its size. The other quantities are unchecked. No measured shift was compared for Zr.", "limits": "There is no silicon channel, gate metal or fixed charge, and the layer was put at the interface by hand. The potentials have no explicit long-range electrostatics. PET-MAD's energies favour large dipoles more than r²SCAN's do, so it probably exaggerates differences between layers. The slab's free faces can set its gap. The melt's height is fixed by an assumed volume for each oxide, which the added thickness mostly repeats.", "note": "This is one small glass. Its step scatters from glass to glass by 0.6 to 1.2 V, depending on the layer, so only the mean of many is a prediction. A state's shares are as the DFT code divides it among the atoms, and another division would give other shares.", "zero_of_the_shifts": "The blank only adds HfO₂ to HfO₂, which should shift nothing, yet its vacuum step lies 0.26 ± 0.05 V from that of the stack with no layer, for an unknown cause. So the zero of these shifts is unsure by about that much, and those from the blank were mostly more negative than the measured ones.", "threshold_shift_of_all_cells_V": {"mean": -0.582, "standard_error": 0.071, "cells": 128, "mean_from_the_stack_with_no_layer": -0.317}, "r2SCAN": {"vacuum_step_hafnia_less_silica_eV": -1.132, "slab_gap_eV": 4.499, "highest_filled_state_shares": {"O": 0.96, "Si": 0.0, "Hf": 0.04, "La": 0.0, "Zr": 0.0}, "lowest_empty_state_shares": {"O": 0.44, "Si": 0.0, "Hf": 0.52, "La": 0.02, "Zr": 0.02}, "threshold_shift_V": 0.134, "largest_force_left_eV_per_angstrom": 0.084, "dopants": {"La": {"effective_coordination_number": 4.89, "oxygen_bond_angstrom": 2.397, "share_of_its_oxygens_on_Si": 0.41, "share_of_its_oxygens_on_Hf": 0.55}, "Zr": {"effective_coordination_number": 5.14, "oxygen_bond_angstrom": 2.074, "share_of_its_oxygens_on_Si": 0.64, "share_of_its_oxygens_on_Hf": 0.27}}, "Si_O_Si_bridges": 42, "oxygens_on_one_Si": 12, "O_O_bonds": 0}, "structure_from_the_learned_potentials": {"cell_angstrom": [10.5, 10.5, 29.0], "elements": "O O Si Si Si Si O Si O O O Si O O O O O O O O Si Si Si Si O O O O O O O Si O O O O O O Si O Si O O O Si Si Si Si O O Si Si Si O O O Si O O O O O O Si Si Si O O O O O O Hf O O O Hf O Hf O O Hf Hf O Hf O O O O Hf O Hf Hf O O O O O O O O O O O O O O O O Hf O O Hf Hf O Hf O O O O Hf Hf Hf O Hf Hf Hf Hf O O O O O O Hf O O O O Hf Hf O O Hf O O O O O O La O La La La La O O O O Zr Zr La O O", "tags": "010000111110011101010010010000100010011011011011111011111011000100110000112111222221222122211122112221212111111212222112121212211211222112112121111111111111111111111", "positions_angstrom": [[1.488, 1.186, 6.853], [3.311, 1.464, 9.506], [5.208, 3.607, 6.197], [2.001, 6.512, 8.418], [0.108, 1.765, 7.548], [2.524, 10.424, 6.627], [1.373, 0.986, 11.375], [7.276, 0.031, 11.995], [6.084, 3.559, 12.636], [5.882, 9.848, 12.536], [9.581, 2.898, 19.641], [10.142, 4.735, 7.848], [2.964, 9.984, 8.146], [0.554, 8.397, 11.789], [4.659, 9.872, 10.305], [2.199, 3.266, 10.899], [0.076, 7.246, 5.054], [6.423, 7.938, 9.968], [6.92, 10.474, 6.066], [6.045, 4.61, 15.092], [5.449, 0.636, 6.4], [6.545, 5.991, 6.339], [6.023, 6.62, 10.838], [3.738, 6.014, 6.062], [5.057, 3.62, 7.814], [6.542, 3.667, 9.931], [7.717, 6.801, 5.583], [5.443, 2.107, 5.72], [2.614, 6.814, 5.23], [1.752, 9.341, 5.696], [2.042, 7.08, 9.921], [5.653, 4.68, 8.877], [9.348, 0.839, 7.038], [1.266, 7.563, 7.422], [8.972, 7.442, 9.598], [9.539, 5.99, 7.027], [3.376, 6.123, 7.647], [2.349, 6.596, 12.426], [9.004, 5.96, 10.306], [9.103, 8.836, 6.169], [5.337, 3.434, 14.112], [0.539, 1.84, 9.109], [10.342, 3.314, 7.067], [8.227, 0.088, 13.263], [9.413, 3.384, 13.315], [9.23, 7.217, 5.983], [7.002, 3.039, 11.389], [4.43, 10.191, 11.865], [4.998, 5.65, 10.003], [9.154, 4.761, 9.192], [1.852, 1.901, 10.105], [4.172, 0.146, 9.025], [3.686, 7.478, 12.817], [8.592, 3.183, 11.885], [10.387, 5.958, 11.199], [7.528, 5.927, 11.11], [1.164, 7.006, 11.314], [7.96, 9.428, 8.263], [6.835, 1.412, 11.258], [8.13, 9.654, 10.892], [6.523, 4.466, 5.771], [3.907, 4.44, 5.634], [3.986, 0.092, 5.88], [7.866, 8.627, 9.65], [1.427, 7.761, 5.805], [8.323, 10.082, 6.836], [0.57, 3.467, 13.269], [3.394, 9.056, 12.41], [5.176, 6.732, 5.872], [1.083, 5.178, 8.458], [6.45, 5.825, 7.99], [5.37, 0.556, 8.019], [7.594, 1.578, 19.75], [1.57, 3.25, 16.706], [7.569, 4.254, 22.124], [9.371, 9.897, 15.921], [5.844, 9.645, 18.417], [9.249, 5.925, 20.157], [7.57, 8.035, 23.503], [0.574, 6.788, 21.921], [4.069, 4.26, 22.133], [5.82, 5.37, 22.407], [4.067, 8.038, 23.509], [10.476, 7.994, 18.302], [5.82, 0.126, 22.416], [0.569, 4.259, 22.133], [9.319, 1.489, 23.896], [2.169, 2.822, 19.61], [2.318, 1.494, 23.903], [4.069, 2.79, 23.527], [5.819, 1.491, 23.893], [0.685, 6.758, 19.703], [7.373, 6.992, 19.81], [4.111, 8.284, 18.036], [2.319, 9.186, 23.94], [2.319, 3.938, 23.946], [2.352, 0.334, 20.3], [7.281, 0.561, 18.038], [9.316, 3.934, 23.945], [0.572, 9.513, 22.123], [4.062, 1.541, 21.94], [5.721, 8.161, 19.995], [2.318, 6.744, 23.887], [0.766, 0.462, 18.248], [7.568, 1.536, 21.938], [5.776, 2.826, 20.245], [2.424, 5.6, 20.158], [5.863, 5.618, 20.335], [4.378, 5.636, 18.333], [5.84, 4.193, 18.833], [7.29, 7.217, 15.927], [4.057, 6.789, 21.923], [9.049, 8.203, 16.86], [0.571, 8.036, 23.508], [5.821, 9.182, 23.935], [2.319, 0.132, 22.421], [7.569, 9.509, 22.117], [2.245, 8.119, 19.756], [5.703, 9.729, 16.286], [4.068, 9.513, 22.123], [2.39, 9.678, 18.387], [0.569, 2.789, 23.528], [3.99, 1.764, 19.8], [9.32, 6.739, 23.875], [0.552, 1.537, 19.885], [9.319, 5.37, 22.407], [2.319, 5.376, 22.412], [4.013, 7.039, 19.772], [5.89, 0.325, 20.218], [5.822, 3.936, 23.946], [8.98, 4.881, 13.816], [9.796, 6.691, 15.786], [5.817, 6.742, 23.874], [0.571, 1.541, 21.941], [7.569, 2.787, 23.524], [7.474, 3.13, 18.338], [9.221, 4.201, 16.523], [9.318, 9.179, 23.933], [0.581, 5.201, 18.386], [9.14, 4.445, 18.487], [9.321, 0.126, 22.416], [7.648, 8.402, 18.393], [7.568, 6.783, 21.919], [2.544, 4.348, 18.112], [3.936, 1.082, 12.455], [1.736, 0.986, 14.093], [9.162, 2.24, 14.445], [2.688, 5.673, 16.493], [3.841, 7.661, 14.401], [5.104, 6.987, 12.138], [0.048, 10.276, 12.74], [5.547, 1.959, 14.784], [0.556, 1.27, 16.081], [0.942, 5.115, 15.288], [4.822, 6.802, 16.235], [7.429, 0.824, 15.6], [4.252, 3.114, 18.184], [2.259, 9.933, 16.386], [4.054, 0.349, 18.36], [3.72, 3.64, 13.861], [2.381, 2.515, 12.774], [8.028, 5.434, 15.459], [3.897, 10.349, 14.945], [9.268, 0.445, 20.33], [7.407, 5.646, 18.246]]}, "structure_after_r2SCAN": {"cell_angstrom": [10.5, 10.5, 29.0], "elements": "O O Si Si Si Si O Si O O O Si O O O O O O O O Si Si Si Si O O O O O O O Si O O O O O O Si O Si O O O Si Si Si Si O O Si Si Si O O O Si O O O O O O Si Si Si O O O O O O Hf O O O Hf O Hf O O Hf Hf O Hf O O O O Hf O Hf Hf O O O O O O O O O O O O O O O O Hf O O Hf Hf O Hf O O O O Hf Hf Hf O Hf Hf Hf Hf O O O O O O Hf O O O O Hf Hf O O Hf O O O O O O La O La La La La O O O O Zr Zr La O O", "tags": "010000111110011101010010010000100010011011011011111011111011000100110000112111222221222122211122112221212111111212222112121212211211222112112121111111111111111111111", "positions_angstrom": [[1.488, 1.186, 6.853], [3.297, 1.438, 9.522], [5.208, 3.607, 6.197], [2.001, 6.512, 8.418], [0.108, 1.765, 7.548], [2.524, 10.424, 6.627], [1.365, 1.04, 11.406], [7.304, 0.055, 11.956], [6.2, 3.625, 12.576], [5.908, 9.892, 12.53], [9.805, 2.99, 19.395], [10.142, 4.735, 7.848], [2.964, 9.984, 8.146], [0.563, 8.404, 11.814], [4.736, 9.884, 10.275], [2.216, 3.296, 10.829], [0.076, 7.246, 5.054], [6.424, 7.915, 9.927], [6.92, 10.474, 6.066], [6.176, 4.715, 15.009], [5.449, 0.636, 6.4], [6.545, 5.991, 6.339], [6.035, 6.614, 10.822], [3.738, 6.014, 6.062], [5.057, 3.62, 7.814], [6.586, 3.678, 9.886], [7.717, 6.801, 5.583], [5.443, 2.107, 5.72], [2.614, 6.814, 5.23], [1.752, 9.341, 5.696], [2.046, 7.105, 9.913], [5.653, 4.68, 8.877], [9.348, 0.839, 7.038], [1.266, 7.563, 7.422], [8.992, 7.448, 9.584], [9.539, 5.99, 7.027], [3.376, 6.123, 7.647], [2.368, 6.616, 12.424], [9.02, 5.971, 10.295], [9.103, 8.836, 6.169], [5.441, 3.548, 14.041], [0.527, 1.831, 9.108], [10.342, 3.314, 7.067], [8.274, 0.136, 13.208], [9.514, 3.468, 13.196], [9.23, 7.217, 5.983], [7.086, 3.065, 11.33], [4.468, 10.22, 11.822], [4.998, 5.632, 10.012], [9.16, 4.768, 9.187], [1.835, 1.901, 10.101], [4.172, 0.146, 9.025], [3.708, 7.53, 12.772], [8.69, 3.214, 11.775], [10.411, 5.969, 11.18], [7.544, 5.936, 11.094], [1.173, 7.025, 11.306], [7.96, 9.428, 8.263], [6.89, 1.441, 11.222], [8.118, 9.636, 10.876], [6.523, 4.466, 5.771], [3.907, 4.44, 5.634], [3.986, 0.092, 5.88], [7.866, 8.615, 9.637], [1.427, 7.761, 5.805], [8.323, 10.082, 6.836], [0.666, 3.586, 13.193], [3.409, 9.085, 12.309], [5.176, 6.732, 5.872], [1.083, 5.178, 8.458], [6.45, 5.825, 7.99], [5.37, 0.556, 8.019], [7.83, 1.722, 19.572], [1.81, 3.408, 16.528], [7.792, 4.406, 21.951], [9.574, 9.992, 15.694], [6.049, 9.778, 18.289], [9.435, 5.976, 20.022], [7.793, 8.187, 23.33], [0.797, 6.941, 21.748], [4.292, 4.412, 21.96], [6.043, 5.523, 22.234], [4.291, 8.19, 23.335], [10.4, 7.98, 18.209], [6.043, 0.279, 22.242], [0.792, 4.411, 21.96], [9.542, 1.641, 23.722], [2.388, 2.958, 19.436], [2.541, 1.646, 23.73], [4.292, 2.942, 23.354], [6.043, 1.643, 23.72], [0.852, 6.865, 19.545], [7.597, 7.12, 19.614], [4.327, 8.468, 17.922], [2.543, 9.338, 23.766], [2.542, 4.091, 23.773], [2.596, 0.476, 20.13], [7.52, 0.674, 17.892], [9.539, 4.087, 23.772], [0.795, 9.665, 21.95], [4.285, 1.693, 21.767], [5.938, 8.281, 19.859], [2.541, 6.896, 23.713], [0.951, 0.573, 18.111], [7.791, 1.689, 21.765], [6.009, 2.979, 20.052], [2.651, 5.749, 20.008], [6.128, 5.745, 20.146], [4.619, 5.814, 18.165], [6.07, 4.333, 18.631], [7.466, 7.334, 15.67], [4.28, 6.941, 21.749], [9.166, 8.306, 16.631], [0.794, 8.188, 23.334], [6.044, 9.334, 23.762], [2.542, 0.284, 22.247], [7.792, 9.661, 21.943], [2.383, 8.234, 19.491], [5.886, 9.828, 16.142], [4.291, 9.666, 21.95], [2.63, 9.855, 18.234], [0.792, 2.942, 23.354], [4.217, 1.93, 19.62], [9.544, 6.891, 23.702], [0.784, 1.677, 19.726], [9.542, 5.522, 22.234], [2.542, 5.528, 22.238], [4.204, 7.188, 19.606], [6.096, 0.473, 20.054], [6.046, 4.088, 23.772], [9.025, 4.954, 13.657], [9.962, 6.816, 15.577], [6.041, 6.894, 23.7], [0.794, 1.693, 21.767], [7.792, 2.94, 23.35], [7.697, 3.261, 18.14], [9.5, 4.315, 16.346], [9.541, 9.332, 23.76], [0.806, 5.305, 18.251], [9.369, 4.576, 18.296], [9.544, 0.278, 22.243], [7.722, 8.5, 18.136], [7.791, 6.935, 21.746], [2.764, 4.504, 17.924], [3.992, 1.127, 12.388], [1.847, 1.12, 14.056], [9.259, 2.315, 14.317], [2.872, 5.853, 16.368], [3.862, 7.756, 14.346], [5.123, 7.005, 12.121], [0.091, 10.268, 12.844], [5.644, 2.077, 14.727], [0.682, 1.478, 15.993], [1.17, 5.31, 15.093], [5.047, 7.011, 16.096], [7.575, 0.94, 15.477], [4.471, 3.281, 18.014], [2.398, 10.031, 16.263], [4.275, 0.55, 18.148], [3.83, 3.748, 13.761], [2.464, 2.601, 12.706], [8.188, 5.518, 15.337], [4.048, 10.538, 14.88], [9.488, 0.582, 20.171], [7.649, 5.786, 18.002]]}, "run_times": ["melt and quench of 2 cells with the learned potential PET-MAD, 64 runs (165 atoms): 2,070 to 5,464 s each on 4 vCPUs (AMD EPYC, Intel Xeon).", "r²SCAN relaxation, 128 runs (165 atoms): 116 to 907 s each on 16 vCPUs (AMD EPYC, Intel Xeon).", "HSE06 single point, 4 runs (165 atoms): 551 to 879 s each on 16 vCPUs (AMD EPYC, Intel Xeon)."]}